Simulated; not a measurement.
{"material": "A free film of tetragonal (P4₂/nmc) Hf0.5Zr0.5O2 with (101) faces, 6 layers of cations thick, at its crystal's own lattice, bare, doped with 1 × (2 Sm for Hf and 1 O vacancy) in the cell", "series": ["A free film of tetragonal (P4₂/nmc) Hf0.5Zr0.5O2 with (101) faces, 6 layers of cations thick, at its crystal's own lattice, bare, doped with 1 × (a dopant's neutral group) in the cell. What changes is the dopant.", "A free film of a compound in the phase tetragonal (P4₂/nmc) with (101) faces, 6 layers of cations thick, at its crystal's own lattice, bare, doped with 1 × (2 Sm for the host's cation and 1 O vacancy) in the cell. What changes is the compound.", "A free film of Hf0.5Zr0.5O2, 6 layers of cations thick, with 4 in each, at its crystal's own lattice, doped with 1 × (2 Sm for Hf and 1 O vacancy) in the cell. What changes is the phase and its face."], "method": "Plane-wave PAW DFT in VASP 6.6.1, with static nuclei and a 600 eV cutoff, on a neutral periodic film of Zr12Hf10Sm2O47 with 14 Å of vacuum and a dipole correction. It was cut from the crystal's r²SCAN+rVV10 structure (indexed on a cell of 3.580, 3.580 and 5.181 Å at 90.0°, 90.0° and 90.0°), with a face of 7.159 × 7.243 Å at 60.4°. Hf and Zr fill alternate planes, which cross the film. The 4f shell of Sm is held in the core. Energies are on a 1×2 k-mesh that is shifted off Γ. Levels are on a 2×2 one with Γ, which can miss a band's edge, and so are HSE06's energies, as differences from r²SCAN+rVV10's. One-shot HSE06 is HSE06's energy and levels on r²SCAN+rVV10's orbitals, without self-consistency. There is no vibrational energy, substrate or electrode. The cell has 24 cation sites, 4 in each layer, so the dopants aren't dilute. At each depth the learned potential PET-MAD, with an electrostatic term of ours, searched their sites and surroundings, from the undoped film's r²SCAN+rVV10 structure. The dopants stay in the named layers of cations, or for an anion beside them, and anything that only balances their charge may lie about a layer further. The middle is only 2 layers under a face's, so it isn't the bulk. It is both central layers, which dopants may share, so the sign of the vacuum's step there can depend on which the search took. A dopant may also take a Zr's place, and that Zr then takes a nearby Hf's in its layer. r²SCAN+rVV10 relaxed the lowest few, with every atom free and steps from PET-MAD, and the other functionals' values are single points on the lowest that keeps the phase, or failing that the lowest. For the solution energy the undoped film takes up 2 cations of bixbyite Sm2O3 and gives off 2 cations of monoclinic HfO2. By our own mark, a doped film keeps its phase if the bonds of the half of its cations that lie furthest from the dopants are, as vectors, within 0.16 Å of the undoped film's on average.", "known_errors": ["r²SCAN+rVV10's segregation energies, against 4 estimated from annealed surfaces (Y in ZrO2 and Al2O3, Ca in MgO and Mg in Al2O3): 143% off on average (our mark is 50%), and 3 are too large in size; 4 of 4 have the right sign. This missed our marks. Their trends across dopants, and the solution energies, are unchecked.", "The crystals' ionisation energies in HSE06, one-shot or self-consistent, against 9 from photoemission on oxides and GaN: 7% off on average (our mark is 10%), and 3 are too large in size; the changes between them are 71% off (mark 50%), and 24 of 27 go the right way. This missed our marks.", "A search with twice the effort, from another seed, found a lower form, by over 0.05 eV a cell, in 3 of 35 of the dopants' depths that keep their phase. The largest gain was 1.05 eV a cell, or 70% of their mean solution energy.", "In PBEsol, Quantum ESPRESSO's energies for each area differ from VASP's by 1.1% on average, in 82 of our bare films.", "On average over the 306 of our bare Hf0.5Zr0.5O2 films that had both, one-shot HSE06 differs from self-consistent HSE06 by 0.2% in the energy for each area, +0.05 eV (+0.6%) in the ionisation energy and +0.13 eV (+2.4%) in the gap.", "A dopant's own empty level may be further off. One-shot gaps are wider than self-consistent ones by 10% in TiO2, 32% in CeO2, and within 5% of them in our other compounds that had both.", "A doped film often has several nearly tied forms, and which is lowest can change the vacuum's step by 1 eV, or as much as its whole size."], "doubts": ["Some of these results are doubtful; see the notes after them."], "thickness_at_the_crystal's_density_nm": 1.77, "segregation_energy_eV_per_Sm": {"about": "The film's energy with the dopants there, over that with them in its middle.", "in the top layer": {"r²SCAN+rVV10": -0.865, "r²SCAN": -0.839, "PBEsol": -0.744, "LDA": -0.775, "one-shot HSE06": -0.817, "methods_agree_on_the_sign": "yes"}, "in the second layer": {"r²SCAN+rVV10": -0.517, "r²SCAN": -0.522, "PBEsol": -0.482, "LDA": -0.478, "one-shot HSE06": -0.523, "methods_agree_on_the_sign": "yes"}}, "about_the_edges": "Against the vacuum beside each face. The film's own edges are its last filled and first empty levels, wherever in the film they lie.", "the_undoped_film's_own_edges_eV": {"r²SCAN+rVV10": {"top": {"ionisation_energy": 7.13, "electron_affinity": 2.75}, "bottom": {"ionisation_energy": 7.14, "electron_affinity": 2.77}, "gap": 4.37}, "one-shot HSE06": {"top": {"ionisation_energy": 7.87, "electron_affinity": 2.24}, "bottom": {"ionisation_energy": 7.89, "electron_affinity": 2.26}, "gap": 5.63}}, "about_the_sites": "Coordinations are Hoppe's effective ones, with their weighted bond lengths, and charges are Bader's. A vacancy's place is the undoped film's O site that is left over when the others are paired with the doped film's anions. Those often move so that two or more sites share the vacancy, and another of them, a few Å away, could then as well have been given.", "with_the_dopants": {"in the top layer": {"search": "PET-MAD relaxed 804 starts, of which 237 left the phase, and r²SCAN+rVV10 relaxed 4. Of PET-MAD's starts, 8 came from the forms that like dopants or hosts take. The others ended -0.24 (out of the phase), -0.23 (out of the phase) and +0.00 eV from this one.", "r²SCAN+rVV10_change_in_the_bonds_far_from_them_A": 0.02, "that_change_in_each_layer_from_the_top_A": [0.42, 0.43, 0.1, 0.03, 0.01, 0.02], "solution_energy_eV_per_Sm": {"r²SCAN+rVV10": -1.052, "r²SCAN": -1.027, "PBEsol": -0.978, "LDA": -1.063, "one-shot HSE06": -1.043, "methods_agree_on_the_sign": "yes"}, "change_from_the_undoped_film_in_the_top's_vacuum_over_the_bottom's_eV": {"r²SCAN+rVV10": -0.2, "r²SCAN": -0.2, "PBEsol": -0.22, "LDA": -0.23}, "the_film's_own_edges_eV": {"r²SCAN+rVV10": {"top": {"ionisation_energy": 6.9, "electron_affinity": 2.55}, "bottom": {"ionisation_energy": 7.12, "electron_affinity": 2.77}, "gap": 4.35}, "one-shot HSE06": {"top": {"ionisation_energy": 7.65, "electron_affinity": 2.04}, "bottom": {"ionisation_energy": 7.87, "electron_affinity": 2.26}, "gap": 5.62}}, "r²SCAN+rVV10_sites": [{"what": "Sm", "depth_under_the_top_layer_A": 0.05, "coordination": 6.6, "bond_A": 2.38, "bader_charge_e": 2.16}, {"what": "Sm", "depth_under_the_top_layer_A": 0.05, "distances_to_those_before_A": [3.54], "coordination": 6.6, "bond_A": 2.379, "bader_charge_e": 2.16}, {"what": "O vacancy", "depth_under_the_top_layer_A": 2.15, "distances_to_those_before_A": [4.08, 4.08]}]}, "in the second layer": {"search": "PET-MAD relaxed 805 starts, of which 139 left the phase, and r²SCAN+rVV10 relaxed 3. Of PET-MAD's starts, 9 came from the forms that like dopants or hosts take. The others ended +0.00 and +0.00 eV from this one.", "r²SCAN+rVV10_change_in_the_bonds_far_from_them_A": 0.05, "that_change_in_each_layer_from_the_top_A": [0.52, 0.36, 0.14, 0.07, 0.04, 0.04], "solution_energy_eV_per_Sm": {"r²SCAN+rVV10": -0.705, "r²SCAN": -0.711, "PBEsol": -0.716, "LDA": -0.766, "one-shot HSE06": -0.749, "methods_agree_on_the_sign": "yes"}, "change_from_the_undoped_film_in_the_top's_vacuum_over_the_bottom's_eV": {"r²SCAN+rVV10": -1.24, "r²SCAN": -1.24, "PBEsol": -1.15, "LDA": -1.15}, "the_film's_own_edges_eV": {"r²SCAN+rVV10": {"top": {"ionisation_energy": 5.89, "electron_affinity": 2.04}, "bottom": {"ionisation_energy": 7.15, "electron_affinity": 3.3}, "gap": 3.85}, "one-shot HSE06": {"top": {"ionisation_energy": 6.63, "electron_affinity": 1.56}, "bottom": {"ionisation_energy": 7.89, "electron_affinity": 2.82}, "gap": 5.07}}, "r²SCAN+rVV10_sites": [{"what": "Sm", "depth_under_the_top_layer_A": 3.05, "coordination": 7.7, "bond_A": 2.36, "bader_charge_e": 2.15}, {"what": "Sm", "depth_under_the_top_layer_A": 3.0, "distances_to_those_before_A": [3.6], "coordination": 7.7, "bond_A": 2.375, "bader_charge_e": 2.15}, {"what": "O vacancy", "depth_under_the_top_layer_A": 0.83, "distances_to_those_before_A": [4.2, 4.01]}]}, "in the middle": {"search": "PET-MAD relaxed 852 starts, of which 790 left the phase, and r²SCAN+rVV10 relaxed 3. Of PET-MAD's starts, 11 came from the forms that like dopants or hosts take. The others ended -0.50 (out of the phase) and +0.83 (out of the phase) eV from this one.", "r²SCAN+rVV10_change_in_the_bonds_far_from_them_A": 0.14, "that_change_in_each_layer_from_the_top_A": [0.37, 0.53, 0.39, 0.12, 0.04, 0.03], "solution_energy_eV_per_Sm": {"r²SCAN+rVV10": -0.188, "r²SCAN": -0.189, "PBEsol": -0.235, "LDA": -0.289, "one-shot HSE06": -0.226, "methods_agree_on_the_sign": "yes"}, "change_from_the_undoped_film_in_the_top's_vacuum_over_the_bottom's_eV": {"r²SCAN+rVV10": -0.5, "r²SCAN": -0.49, "PBEsol": -0.45, "LDA": -0.46}, "the_film's_own_edges_eV": {"r²SCAN+rVV10": {"top": {"ionisation_energy": 6.64, "electron_affinity": 2.62}, "bottom": {"ionisation_energy": 7.15, "electron_affinity": 3.14}, "gap": 4.01}, "one-shot HSE06": {"top": {"ionisation_energy": 7.38, "electron_affinity": 2.16}, "bottom": {"ionisation_energy": 7.89, "electron_affinity": 2.68}, "gap": 5.22}}, "r²SCAN+rVV10_sites": [{"what": "Sm", "depth_under_the_top_layer_A": 5.86, "coordination": 7.4, "bond_A": 2.359, "bader_charge_e": 2.15}, {"what": "Sm", "depth_under_the_top_layer_A": 5.86, "distances_to_those_before_A": [3.55], "coordination": 7.4, "bond_A": 2.36, "bader_charge_e": 2.15}, {"what": "O vacancy", "depth_under_the_top_layer_A": 3.61, "distances_to_those_before_A": [4.07, 4.07]}]}}, "r²SCAN+rVV10_structure_with_the_dopants_in_the_top_layer": {"cell_A": [[7.159, 0.0, 0.0], [3.58, 6.297, 0.0], [0.0, 0.0, 30.5]], "fractional_positions": {"O": "0.6090 0.2833 0.7713; 0.1297 0.7258 0.7673; 0.6478 0.7247 0.7669; 0.1021 0.2979 0.7575; 0.7921 0.9185 0.7116; 0.3127 0.8756 0.7056; 0.3255 0.4472 0.7030; 0.7265 0.4451 0.7026; 0.9551 0.5893 0.6654; 0.4678 0.0828 0.6578; 0.9505 0.0827 0.6576; 0.1185 0.2645 0.6182; 0.5795 0.3411 0.6176; 0.1623 0.7248 0.6159; 0.6134 0.7252 0.6158; 0.7742 0.9527 0.5765; 0.2768 0.9462 0.5688; 0.8107 0.3966 0.5626; 0.2929 0.3971 0.5625; 0.4460 0.6087 0.5258; 0.9349 0.6303 0.5244; 0.4835 0.0511 0.5160; 0.9656 0.0512 0.5159; 0.6106 0.2785 0.4763; 0.1115 0.2774 0.4762; 0.1453 0.7155 0.4686; 0.6393 0.7158 0.4685; 0.7806 0.9392 0.4295; 0.2780 0.9441 0.4291; 0.8116 0.3781 0.4194; 0.3104 0.3781 0.4193; 0.9489 0.6019 0.3803; 0.4491 0.6015 0.3801; 0.4793 0.0438 0.3723; 0.9772 0.0438 0.3723; 0.1169 0.2668 0.3319; 0.6160 0.2686 0.3316; 0.6468 0.7079 0.3235; 0.1449 0.7078 0.3235; 0.2858 0.9273 0.2859; 0.7847 0.9294 0.2853; 0.8152 0.3712 0.2777; 0.3143 0.3711 0.2777; 0.4532 0.5938 0.2351; 0.9521 0.5960 0.2348; 0.9812 0.0402 0.2287; 0.4767 0.0400 0.2287", "Zr": "0.4612 0.5803 0.7459; 0.9502 0.6055 0.7385; 0.7994 0.9019 0.6438; 0.2796 0.9418 0.6393; 0.6231 0.2543 0.5454; 0.1266 0.2474 0.5427; 0.9590 0.5822 0.4490; 0.4622 0.5760 0.4484; 0.2982 0.9039 0.3533; 0.7989 0.9024 0.3527; 0.6361 0.2297 0.2588; 0.1390 0.2238 0.2584", "Sm": "0.4562 0.0945 0.7392; 0.9501 0.0960 0.7391", "Hf": "0.2852 0.4131 0.6392; 0.8024 0.4129 0.6390; 0.1276 0.7519 0.5452; 0.6209 0.7519 0.5452; 0.4610 0.0810 0.4480; 0.9583 0.0810 0.4480; 0.7965 0.4087 0.3512; 0.2954 0.4088 0.3511; 0.6300 0.7409 0.2558; 0.1291 0.7409 0.2558"}}, "notes_on_the_results": {"doubts": ["The film with the dopants in the top layer is only metastable. Another, in which the bonds far from them change by 0.48 Å, lies 0.24 eV a cell lower in r²SCAN+rVV10. No barrier towards the lower film was calculated, so this one may only rest on a shoulder on the way there.", "The film with the dopants in the middle is only metastable. Another, in which the bonds far from them change by 0.43 Å, lies 0.50 eV a cell lower in r²SCAN+rVV10. No barrier towards the lower film was calculated, so this one may only rest on a shoulder on the way there.", "With the dopants in the middle, the bonds of a face's layer change by 0.37 Å, though the film passes our mark, so the values that count from it include that rearrangement.", "The undoped film may have such a lower form too, whether or not its own record has found one, so this doesn't show that the dopants cause it."]}, "run_times": ["a crystal's r²SCAN+rVV10 relaxation in VASP, with steps from PET-MAD, 2 runs (12 atoms): 246 to 473 s each on 16 vCPUs (AMD EPYC).", "a search of the faces with the learned potential PET-MAD, 2 runs (72 atoms): 333 to 535 s each on 16 vCPUs (AMD EPYC).", "a film's r²SCAN+rVV10 relaxation in VASP, with steps from PET-MAD, 17 runs (71 to 72 atoms): 1,261 to 2,365 s each on 16 vCPUs (AMD EPYC, Intel Xeon).", "a search of the dopants' sites with the learned potential PET-MAD, 12 runs (71 atoms): 406 to 914 s each on 32 vCPUs (AMD EPYC, Intel Xeon).", "a search of the dopants' sites with the learned potential PET-MAD, 5 runs (71 atoms): 28 to 207 s each on 8 vCPUs (AMD EPYC, Intel Xeon).", "a film's single points in VASP, in r²SCAN+rVV10, r²SCAN, PBEsol and the LDA, with Bader's charges by critic2, 4 runs (71 to 72 atoms): 1,402 to 1,905 s each on 16 vCPUs (AMD EPYC, Intel Xeon).", "a film's one-shot HSE06 single point in VASP, after one in r²SCAN+rVV10, 4 runs (71 to 72 atoms): 928 to 1,492 s each on 32 vCPUs (AMD EPYC).", "a crystal's single points in VASP, in r²SCAN+rVV10, r²SCAN, PBEsol and the LDA, with Bader's charges by critic2 (12 atoms): 261 s on 8 vCPUs (AMD EPYC).", "a crystal's one-shot HSE06 single point in VASP, after one in r²SCAN+rVV10, 2 runs (12 atoms): 135 to 313 s each on 8 vCPUs (AMD EPYC).", "a crystal's r²SCAN+rVV10 relaxation in VASP, with steps from PET-MAD (40 atoms): 1,708 s on 32 vCPUs (AMD EPYC).", "a crystal's single points in VASP, in r²SCAN+rVV10, r²SCAN, PBEsol and the LDA, with Bader's charges by critic2 (40 atoms): 703 s on 32 vCPUs (Intel Xeon).", "a crystal's one-shot HSE06 single point in VASP, after one in r²SCAN+rVV10 (40 atoms): 706 s on 16 vCPUs (Intel Xeon).", "a crystal's single points in VASP, in r²SCAN+rVV10, r²SCAN, PBEsol and the LDA, with Bader's charges by critic2 (12 atoms): 176 s on 16 vCPUs (AMD EPYC)."]}